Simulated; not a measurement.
{"formula": "C10H16N10S2Zn", "space_group": "C2/c", "property": "electric field gradients and quadrupole couplings", "method": {"name": "r²SCAN+rVV10", "program": "dft", "known_error": "In our tests on 74 crystals, 83 quadrupole couplings of various elements lay typically 10% from the measured ones, and within 25% four times in five, though small ones can be far off."}, "notes": ["The gradients are for atoms at rest. Vzz is the tensor's principal value of largest size. A coupling is the size of eQVzz/h, for the isotope's tabulated quadrupole moment Q (Stone, IAEA, INDC(NDS)-0833, 2021). A site's number counts its element's sites in the structure's order.", "Our tests had no ²H, and no ¹⁴N in a molecule. Where water or a CH₃, NH₃ or NH₄ group turns, a measured coupling is an average, and can be far smaller.", "The remaining notes are on the crystal's structure and ground state.", "In a crystal of molecules, the gap in r²SCAN+rVV10 was typically 35 to 45% narrower than by G₀W₀ in our tests."], "caution": "Some of these results are doubtful; see the notes after them.", "structure": {"cell": {"a": 14.731, "b": 9.29, "c": 13.317, "beta": 105.99}, "sites": [["Zn", "4e", 0, 0.1839, 0.25], ["C", "8f", 0.0459, 0.2938, 0.4719], ["C", "8f", 0.1266, 0.051, 0.9393], ["C", "8f", 0.1591, 0.0158, 0.8472], ["C", "8f", 0.1795, 0.4656, 0.3137], ["C", "8f", 0.2446, 0.0047, 0.7362], ["N", "8f", 0.0154, 0.2851, 0.3803], ["N", "8f", 0.1164, 0.0674, 0.2683], ["N", "8f", 0.17, 0.0755, 0.1985], ["N", "8f", 0.1911, 0.3581, 0.0985], ["N", "8f", 0.2401, 0.0636, 0.8292], ["H", "8f", 0.0497, 0.0514, 0.9187], ["H", "8f", 0.1522, -0.0283, 1.0013], ["H", "8f", 0.1102, 0.4702, 0.2571], ["H", "8f", 0.1316, 0.42, 0.0795], ["H", "8f", 0.1824, 0.4567, 0.8758], ["H", "8f", 0.1534, 0.1561, 0.9699], ["H", "8f", 0.1884, 0.3577, 0.348], ["H", "8f", 0.1774, 0.2647, 0.1329], ["S", "8f", 0.0861, 0.307, 0.5968]], "relaxed_in": "r²SCAN+rVV10", "starting_structure": "a measured one from the Crystallography Open Database"}, "values": {"sites": {"Zn": {"Vzz_1e21_V_per_m2": 2.85, "asymmetry": 0.29, "isotope": "67Zn", "quadrupole_coupling_size_MHz": 8.41, "highest_NQR_line_MHz": 2.48}, "C1": {"Vzz_1e21_V_per_m2": -3.53, "asymmetry": 0.08}, "C2": {"Vzz_1e21_V_per_m2": 1.53, "asymmetry": 0.3}, "C3": {"Vzz_1e21_V_per_m2": -2.34, "asymmetry": 0.51}, "C4": {"Vzz_1e21_V_per_m2": 1.3, "asymmetry": 0.32}, "C5": {"Vzz_1e21_V_per_m2": -2.43, "asymmetry": 0.2}, "N1": {"Vzz_1e21_V_per_m2": -1.62, "asymmetry": 0.16, "Vzz_axis": "at 13° to its shortest bond (to C)", "isotope": "14N", "quadrupole_coupling_size_MHz": 0.798, "highest_NQR_line_MHz": 0.632}, "N2": {"Vzz_1e21_V_per_m2": 6.37, "asymmetry": 0.5, "Vzz_axis": "at 50° to its shortest bond (to C)", "isotope": "14N", "quadrupole_coupling_size_MHz": 3.15, "highest_NQR_line_MHz": 2.75}, "N3": {"Vzz_1e21_V_per_m2": -8.23, "asymmetry": 0.8, "Vzz_axis": "at 38° to its shortest bond (to C)", "isotope": "14N", "quadrupole_coupling_size_MHz": 4.07, "highest_NQR_line_MHz": 3.87}, "N4": {"Vzz_1e21_V_per_m2": -12.4, "asymmetry": 0.9, "Vzz_axis": "at 66° to the line to its nearest atom, an H", "isotope": "14N", "quadrupole_coupling_size_MHz": 6.11, "highest_NQR_line_MHz": 5.96}, "N5": {"Vzz_1e21_V_per_m2": -7.15, "asymmetry": 0.59, "Vzz_axis": "at 87° to its shortest bond (to C)", "isotope": "14N", "quadrupole_coupling_size_MHz": 3.54, "highest_NQR_line_MHz": 3.17}, "H1": {"Vzz_1e21_V_per_m2": 2.77, "asymmetry": 0.05, "isotope": "2H", "quadrupole_coupling_size_MHz": 0.191, "highest_NQR_line_MHz": 0.146}, "H2": {"Vzz_1e21_V_per_m2": 2.76, "asymmetry": 0.03, "isotope": "2H", "quadrupole_coupling_size_MHz": 0.191, "highest_NQR_line_MHz": 0.144}, "H3": {"Vzz_1e21_V_per_m2": 2.74, "asymmetry": 0.03, "isotope": "2H", "quadrupole_coupling_size_MHz": 0.19, "highest_NQR_line_MHz": 0.144}, "H4": {"Vzz_1e21_V_per_m2": 3.37, "asymmetry": 0.18, "isotope": "2H", "quadrupole_coupling_size_MHz": 0.233, "highest_NQR_line_MHz": 0.185}, "H5": {"Vzz_1e21_V_per_m2": 2.78, "asymmetry": 0.03, "isotope": "2H", "quadrupole_coupling_size_MHz": 0.192, "highest_NQR_line_MHz": 0.145}, "H6": {"Vzz_1e21_V_per_m2": 2.74, "asymmetry": 0.05, "isotope": "2H", "quadrupole_coupling_size_MHz": 0.19, "highest_NQR_line_MHz": 0.144}, "H7": {"Vzz_1e21_V_per_m2": 2.75, "asymmetry": 0.02, "isotope": "2H", "quadrupole_coupling_size_MHz": 0.19, "highest_NQR_line_MHz": 0.144}, "H8": {"Vzz_1e21_V_per_m2": 2.93, "asymmetry": 0.21, "isotope": "2H", "quadrupole_coupling_size_MHz": 0.203, "highest_NQR_line_MHz": 0.162}, "S": {"Vzz_1e21_V_per_m2": 20.2, "asymmetry": 0.04, "isotope": "33S", "quadrupole_coupling_size_MHz": 33.9, "highest_NQR_line_MHz": 16.9}}}, "ground_state": {"method": "r²SCAN+rVV10", "program": "dft", "energy_above_hull_meV_per_atom": 217, "magnetic_order": "none"}, "notes_on_the_results": {"notes": ["By Löwdin's projections, N3's p orbital along the axis of Vzz holds 1.52 electrons, and the two across it 1.13 each on average; N4's p orbital along the axis of Vzz holds 1.79 electrons, and the two across it 1.16 each on average; N5's p orbital along the axis of Vzz holds 1.49 electrons, and the two across it 1.14 each on average. These counts move charge from anions to cations, so they compare only between sites with like neighbours, and to about 0.03 electron. In our tests such counts followed large changes of a gradient, but not always those of about 10%.", "Where the asymmetry is near 1, Vzz's sign and axis say little.", "The remaining notes are on the crystal's structure and ground state.", "Its volume ends 7% smaller and its cell's b ends 8% shorter than in the measured structure from which it began. The calculation leaves out thermal and zero-point expansion."]}, "run_times": {"this_property": ["r²SCAN+rVV10 single point with electric field gradients (78 atoms, 48 k-points): 19 s on 16 vCPUs (AMD EPYC).", "r²SCAN+rVV10 single point (78 atoms, 48 k-points): 49 s on 16 vCPUs (Intel Xeon).", "Together these used 18 vCPU-minutes."]}}